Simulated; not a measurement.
{"property": "how strain changes a hop's barrier", "host": "4H-SiC", "formula": "SiC", "defect": "an interstitial Fe", "symbol": "Fe_i", "method": "Plane-wave PAW DFT, in a supercell of 160 sites with one k-point away from Γ, Gaussian smearing of 0.01 eV and no symmetry, at 0 K and without vibrations, dispersion or spin–orbit coupling. The starts are the lowest form and the highest saddle of the lowest path for long-range travel that a search with elastic bands had found in r²SCAN, without strain and with an older build. r²SCAN relaxed the atoms to 0.005 eV/Å without strain, and to 0.01 at each strain of the series. The saddle, to twice those forces, came from a minimum-mode search that tested its curvature and order once but not its ends, and was mostly followed by relaxations across that mode and our own Newton steps along it. HSE06 and PBEsol each moved the atoms again, without strain. Each method has its own lattice and elastic constants, and its cutoff's middle is 570 eV in r²SCAN, 390 eV in HSE06 and 390 eV in PBEsol. Each relaxed cell was searched for lower electronic states, with an open shell's net spin held. A strained one starts from the unstrained structure and magnetic order, so another form may come lower under strain. Dipoles come from the stress less the perfect supercell's, averaged over the defect's own symmetry.", "known_error": "This kind missed its check against measurements. The main methods missed five measured migration volumes, all small, by 93% of their mean size on average. Only one was in a host with a gap, germanium, where r²SCAN has the right sign but over twice the size. No saddle's anisotropy was checked. A migration volume can depend on the supercell's size, mostly in oxides and Ge. In r²SCAN a larger supercell changed 13 of 77 migration volumes by over 10% and 0.5 Å³, with a median of 19% among those. Ten of them were among the 32 in oxides, and two among the five in Ge.", "definitions": "Strain and stress are positive in tension. The conventional cell's a lies along x and its b in the plane of x and y, and tensors are listed as xx, yy, zz, yz, xz and xy. The elastic dipole is minus the formation energy's slope in the strain, with the atoms' chemical potentials fixed. The relaxation volume is that energy's slope in the pressure, where 1 Å³ is 6.24 meV/GPa. It's the crystal's change of volume at a fixed number of sites. An atom's listed neighbours are only its nearest, and may leave out bonds that are over about a tenth longer. The barrier is the saddle's energy over the lowest form's, which needn't lie beside it, and leaves out the defect's formation. The migration dipole is the saddle's less the mean over the lowest form's orientations, and a positive migration volume means that pressure raises the barrier. Under biaxial strain the crystal is a film on the named plane with a free face, and under uniaxial stress a bar along the named direction with free sides, both by linear elasticity. Slopes are for the printed orientation under each equivalent plane or direction. The series takes at each sign the one that lowers the energy most, as if the defect could turn, and does so for the form and the saddle separately, so it gives the easiest copy of this hop, which needn't be enough for long-range travel. The barrier's slopes hold only while a strain splits the lowest form's orientations by less than kT.", "notes": ["Another form lay within 0.15 eV of the lowest, and could fall below it under strain.", "This charge needn't be the stable one at a given Fermi level.", "Without strain, one such path runs only within one plane, or any equivalent one, and the search found none as low that spreads further.", "All the methods share a supercell and k-point that needn't have the host's symmetry. Where an unpaired electron has nearly equal orbitals to choose from, that can pick one or turn the dipole.", "At a biaxial strain of -2% in r²SCAN, the saddle may have changed its form, as an atom moved 0.55 Å.", "At a biaxial strain of -1% in r²SCAN, the saddle may have changed its form, as an atom moved 0.52 Å and its energy is 108 meV lower than the stresses account for.", "At some strains the program doubted the state or energy of the saddle (changed_orbitals)."], "host_crystal": {"space_group": "P6_3mc", "a_b_c_Å": {"r²SCAN": [3.078, 3.078, 10.077], "HSE06": [3.073, 3.073, 10.056], "PBEsol": [3.078, 3.078, 10.075]}, "volume_per_atom_Å3": {"r²SCAN": 10.33, "HSE06": 10.28, "PBEsol": 10.33}, "bulk_modulus_GPa": {"r²SCAN": 227, "HSE06": 233, "PBEsol": 222}, "elastic_constants_in_r²SCAN_GPa": {"C11": 525, "C12": 108, "C13": 51, "C33": 573, "C44": 172, "C66": 208}, "band_gap_eV": {"r²SCAN": 2.61, "HSE06": 3.15, "PBEsol": 2.12}, "gap_under_pressure_meV_per_GPa": {"r²SCAN": 2.3, "HSE06": 2.4, "PBEsol": 1.1}}, "lowest_form": {"charge": 0, "net_spin_μB": 2, "structure_in_r²SCAN": {"point_group_within_0.04_Å": "3m", "in_words": "One Fe lies between the sites, with 1 C at 1.86 Å, 3 C at 2.04 Å and 6 Si at 2.23 to 2.31 Å. The largest moments, in μB, are 1.42 on Fe and 0.20 on C.", "nearest_atoms_Å": ["Fe 0.00 0.00 0.00", "C 0.01 0.00 -1.86", "C -1.62 -0.94 0.79", "C 1.63 -0.93 0.79", "C 0.01 1.88 0.79", "Si -1.65 -0.96 -1.16", "Si 0.01 1.91 -1.16", "Si 1.66 -0.95 -1.16", "Si -1.58 0.91 1.41", "Si 0.00 -1.83 1.41", "Si 1.59 0.92 1.42"]}, "Bader_charges_and_volumes_in_r²SCAN": "Fe +0.08 e and 9.6 Å³; the perfect host's C -2.89 e and 16.5 Å³; the perfect host's Si +2.89 e and 4.2 Å³", "elastic_dipole_eV": {"r²SCAN": [14.9, 14.9, 12.0, 0.0, 0.0, 0.0], "HSE06": [15.1, 15.1, 12.3, 0.0, 0.0, 0.0], "PBEsol": [13.4, 13.4, 11.4, 0.0, 0.0, 0.0]}, "relaxation_volume_Å3": {"r²SCAN": 9.8, "HSE06": 9.7, "PBEsol": 9.2}}, "saddle": {"charge": 0, "net_spin_μB": 2, "structure_in_r²SCAN": {"point_group_within_0.04_Å": "1", "in_words": "One Fe lies between the sites, with 3 C at 1.86 to 2.00 Å and 3 Si at 1.99 to 2.13 Å. The host's other largest moves are Si by 0.45 Å, C by 0.34 Å and Si by 0.30 Å. The largest moments, in μB, are 1.55 on Fe and 0.10 on C.", "nearest_atoms_Å": ["Fe 0.00 0.00 0.00", "C -1.73 0.22 0.66", "C 0.05 -0.77 -1.82", "Si 0.38 -1.01 1.68", "C 1.82 0.10 0.83", "Si -1.66 0.18 -1.30", "Si 1.76 0.16 -1.19"]}, "Bader_charges_and_volumes_in_r²SCAN": "Fe -0.20 e and 10.8 Å³", "elastic_dipole_eV": {"r²SCAN": [26.6, 14.7, 22.8, -5.5, 4.9, -2.8], "HSE06": [28.2, 14.6, 22.1, -6.1, 4.7, -3.2], "PBEsol": [24.8, 14.1, 19.5, -6.2, 3.5, -2.3]}, "relaxation_volume_Å3": {"r²SCAN": 15.1, "HSE06": 14.9, "PBEsol": 14.1}}, "hop": {"largest_moves_between_its_ends": "Fe by (0.0, -1.8, -0.3) Å", "barrier_eV": {"r²SCAN": 2.11, "HSE06": 2.04, "PBEsol": 2.17}, "migration_dipole_eV": {"r²SCAN": [11.7, -0.1, 10.8, -5.5, 4.9, -2.8], "HSE06": [13.1, -0.4, 9.8, -6.1, 4.7, -3.2], "PBEsol": [11.4, 0.7, 8.1, -6.2, 3.5, -2.3]}, "migration_volume_Å3": {"r²SCAN": 5.3, "HSE06": 5.2, "PBEsol": 4.9}, "slopes_of_the_barrier": {"meV_per_%_of_biaxial_strain": {"(0 0 1)": {"r²SCAN": -97, "HSE06": -107, "PBEsol": -104}}, "meV_per_%_of_strain_under_uniaxial_stress": {"[1 0 0]": {"r²SCAN": -110, "HSE06": -124, "PBEsol": -106}, "[1 1 0]": {"r²SCAN": 25, "HSE06": 32, "PBEsol": 17}, "[0 1 0]": {"r²SCAN": -32, "HSE06": -35, "PBEsol": -32}}}, "classical_rates_with_an_assumed_prefactor_of_1e13_per_s": {"at_400_°C": {"log10_of_hops_per_s": {"r²SCAN": -2.8, "HSE06": -2.2, "PBEsol": -3.2}, "factor_at_1_GPa_of_pressure": {"r²SCAN": 0.57, "HSE06": 0.57, "PBEsol": 0.59}, "range_of_the_methods_in_decades": 1.0}, "at_1000_°C": {"log10_of_hops_per_s": {"r²SCAN": 4.6, "HSE06": 4.9, "PBEsol": 4.4}, "factor_at_1_GPa_of_pressure": {"r²SCAN": 0.74, "HSE06": 0.75, "PBEsol": 0.76}, "range_of_the_methods_in_decades": 0.5}}}, "agreement_of_the_methods": "Each of the defect's volumes and slopes has 3 methods. Of the 7 that aren't close to zero, they agree on every sign, and their range is a median 8% of the largest size.", "series_in_r²SCAN": {"hydrostatic_pressure": {"volume_change_%": [-1.5, 0.0, 1.5], "pressure_GPa": [3.51, 0.0, -3.3], "lowest_form": {"change_in_formation_energy_meV": [213, 0, -204], "mean_distance_from_Fe_to_its_4_nearest_C_Å": [1.985, 1.995, 2.005]}, "saddle": {"change_in_formation_energy_meV": [326, 0, -316], "mean_distance_from_Fe_to_its_3_nearest_C_Å": [1.939, 1.948, 1.958]}, "barrier_eV": [2.226, 2.113, 2.002]}, "biaxial_strain_on_(0 0 1)": {"strain_%": [-2.0, -1.0, 0.0, 1.0, 2.0], "stress_GPa": [-13.58, -6.51, 0.0, 5.98, 11.45], "volume_change_per_unit_strain": 1.82, "lowest_form": {"change_in_formation_energy_meV": [563, 279, 0, -273, -541], "mean_distance_from_Fe_to_its_4_nearest_C_Å": [1.973, 1.984, 1.995, 2.007, 2.018]}, "saddle": {"change_in_formation_energy_meV": [412, 190, 0, -383, -778], "mean_distance_from_Fe_to_its_3_nearest_C_Å": [1.949, 1.949, 1.948, 1.961, 1.974]}, "barrier_eV": [1.962, 2.024, 2.113, 2.003, 1.875]}, "uniaxial_stress_along_[1 0 0]_unless_another_is_named": {"strain_%": [-1.0, 0.0, 1.0], "stress_GPa": [-5.12, 0.0, 4.86], "volume_change_per_unit_strain": 0.73, "lowest_form": {"change_in_formation_energy_meV": [107, 0, -113], "mean_distance_from_Fe_to_its_4_nearest_C_Å": [1.991, 1.995, 2.0]}, "saddle": {"direction": ["[1 1 0]", null, "[1 0 0]"], "change_in_formation_energy_meV": [79, 0, -224], "mean_distance_from_Fe_to_its_3_nearest_C_Å": [1.949, 1.948, 1.958]}, "barrier_eV": [2.085, 2.113, 2.001]}}, "run_times": ["r²SCAN relaxation and search for lower states of the perfect supercell, in the DFT code (160 atoms): 89 s on 8 vCPUs (AMD EPYC).", "r²SCAN relaxation and search for lower states, in the DFT code (161 atoms): 327 s on 8 vCPUs (AMD EPYC).", "r²SCAN relaxations and searches for lower states under strain of the perfect supercell, in the DFT code, 4 runs (160 atoms): 114 to 222 s each on 8 vCPUs (AMD EPYC).", "r²SCAN relaxations and searches for lower states under strain, in the DFT code (161 atoms): 1,234 s on 8 vCPUs (AMD EPYC).", "r²SCAN saddle search and search for lower states, in the DFT code (161 atoms): 1,324 s on 8 vCPUs (AMD EPYC).", "r²SCAN saddle searches and searches for lower states under strain, in the DFT code (161 atoms): 8,843 s on 8 vCPUs (Intel Xeon).", "HSE06 relaxation and search for lower states of the perfect supercell, in the DFT code (160 atoms): 23 s on one H100.", "HSE06 relaxation and search for lower states, in the DFT code (161 atoms): 24 s on one H200.", "HSE06 saddle search and search for lower states, in the DFT code (161 atoms): 59 s on one H200.", "PBEsol relaxation and search for lower states of the perfect supercell, in the DFT code (160 atoms): 33 s on 8 vCPUs (AMD EPYC).", "PBEsol relaxation and search for lower states, in the DFT code (161 atoms): 244 s on 8 vCPUs (Intel Xeon).", "PBEsol saddle search and search for lower states, in the DFT code (161 atoms): 205 s on 8 vCPUs (Intel Xeon)."]}